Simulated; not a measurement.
{"formula": "Cs5U2F12", "space_group": "C2/m", "property": "magnetic ordering temperature, exchange couplings and magnons", "method": {"name": "r²SCAN linear response, with a classical Monte Carlo", "program": "The DFT code and UppASD 6.0.2", "known_error": "Our tests had too few crystals with such spins to give its error, but a weak ferromagnet's temperature can be over ten times too high."}, "notes": ["These values belong to the calculated collinear order, which may well not be the real one, and another order would have others.", "The spins are turned slightly, with all the electrons free to relax, and the energy is mapped on E = −Σ J e·e over pairs of unit vectors, so a positive J favours parallel spins.", "The response is on a k-mesh of 216 points, with 202 empty bands and a smearing of 0.1 eV.", "The response leaves out the U with which the crystal was relaxed.", "The Curie–Weiss temperature is much rougher than an ordering temperature, and can have the wrong sign where couplings compete.", "The remaining notes are on the crystal's structure and ground state.", "The ground state's moments on uranium are the spins alone, without the orbital moments that spin–orbit coupling brings. The real moments on uranium, and their order, may be quite different, or they may vanish.", "r²SCAN+U can choose the wrong magnetic order, or give one to a crystal that really has none."], "caution": "Some of these results are doubtful; see the notes after them.", "structure": {"cell": {"a": 14.262, "b": 8.27, "c": 8.012, "beta": 116.35}, "sites": [["Cs", "2a", 0, 0, 0], ["Cs", "4i", 0.2445, 0, 0.4577], ["Cs", "4i", 0.3543, 0, 0.9716], ["U", "4h", 0, 0.2493, 0.5], ["F", "4i", 0.0176, 0, 0.3595], ["F", "4i", 0.4122, 0, 0.3585], ["F", "8j", 0.0581, 0.3014, 0.2749], ["F", "8j", 0.1728, 0.2003, 0.6943]], "relaxed_in": "r²SCAN+U (U = 1 eV on uranium)", "starting_structure": "a calculated one from the Alexandria database"}, "values": {"curie_temperature_K": null}, "ground_state": {"method": "r²SCAN+U", "program": "dft", "energy_above_hull_meV_per_atom": 19, "magnetic_order": "ferromagnetic", "kind_of_order_is_decided_in_this_method": false}, "notes_on_the_results": {"notes": ["Because of the f moments of U, none of the figures below is given as a value.", "An oxide or a halide without a gap is often a false metal, whose couplings can be far from the real crystal's.", "In this calculation it is a metal. Its spins are U 2.50 μB, with what they induce around them. Spin–orbit coupling is left out, and the functional describes the f moments of U badly, so what follows may be far from the truth.", "The chief couplings in meV, each with the first atom's number of such neighbours: U–U −0.25 (1 at 4.12 Å), 0.00 (1 at 4.15 Å), +0.07 (2 at 7.13 Å).", "All of one atom's couplings add up to: U −0.09 meV. The model fades them out between 7 and 14 Å, and each sum is of the faded ones, though the chief couplings are given whole.", "Cooled in UppASD, the model ends in another collinear order, 0.24 meV per spin below this order. In that state the U–U pairs at 4.12 Å that are parallel in this order have a mean cosine of −1.00, and the U–U pairs at 4.15 Å that are parallel in this order have a mean cosine of −1.00.", "In a classical Monte Carlo (UppASD) the cooled state orders at 0.55 K, against 1.5 K in mean field. That state isn't the collinear order that was calculated. Couplings from small turns may not hold so far from the calculated order, so they suggest only that turning some spins would lower it. The Curie–Weiss temperature is −0.34 K.", "The remaining notes are on the crystal's structure and ground state.", "The crystal's relaxation moved far from the starting structure.", "The magnetic order is undecided, since the lowest states are too close to rank with confidence.", "The crystal comes out as a metal with its U, which suits insulators: a U favours moments, and an order of charges or orbitals that would open a gap can be missed."]}, "run_times": {"this_property": ["r²SCAN single point (19 atoms, 48 k-points, spin-polarised, light settings): 23 s on 16 vCPUs (Intel Xeon).", "r²SCAN single point with exchange couplings (19 atoms, 6×6×6 k-mesh, spin-polarised): 31 min on 32 vCPUs (Intel Xeon).", "UppASD, classical Heisenberg Monte Carlo temperature scan with the model's ground state (2 spins and 48 couplings per cell, supercells of some thousands of spins): 24 s on 16 vCPUs (Intel Xeon).", "Together these used 17 vCPU-hours."]}}